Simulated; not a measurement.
{"formula": "Ca2Ge3O8", "space_group": "C2/m", "property": "point defect", "of": {"defect": "Ca on Ge's site", "site": ["Ge", "4h", 0, 0.2642, 0.5]}, "method": {"name": "DD-RSH-CAM supercell at one k-point, with the atoms held where r²SCAN left them after a search in PBEsol, and corrected for its size", "program": "VASP 6.6.1, with our DFT code for the band gap and the permittivities, and pydefect 0.10.1 for the correction"}, "notes": ["Charges from 0 to −2 were calculated, in a supercell of 78 atoms whose images lie 9.8 Å apart. There, at one mean-value k-point, away from Γ, VASP relaxed nine defect structures with PBEsol, and then, with r²SCAN, the best at each charge that the defect held. A relaxation stops, often at its first step in the second functional, once it is predicted to gain under 4 meV more in the first or 8 meV in the second, and that gain is counted. One that runs out of steps may have up to 50 meV left. The size correction (after Kumagai and Oba) uses a static permittivity of 8.2 to 12.4 by axis. Of two sites it is on the one that is lowest at a charge of −2, by 1.16 eV in PBEsol. Its other charges were started only there, and on another site its levels may differ.", "Only the nearest neighbours are listed, so longer bonds may be left out.", "In our tests on nine oxides of Zn, Cd or main-group metals, DD-RSH-CAM's gap was always wider than the measured one, by 0.7 eV on average. So this gap may be too wide, and levels may lie nearer one edge or both than is given.", "The remaining notes are on the crystal's structure and ground state.", "The gap in r²SCAN is typically 20 to 30% too narrow, by our tests."], "caution": "Some of these results are doubtful; see the notes after them.", "values": {"host_band_gap_eV": 6.86, "stable_charges": [0, -1, -2], "further_charges_may_be_stable": true, "transition_levels": [{"charges": "0/-1", "above_valence_band_eV": null, "below_conduction_band_eV": null}, {"charges": "-1/-2", "above_valence_band_eV": 2.85, "below_conduction_band_eV": 4.01}]}, "structure": {"cell": {"a": 11.143, "b": 5.88, "c": 4.92, "beta": 110.17}, "sites": [["Ca", "4i", 0.2771, 0, 0.8354], ["Ge", "2a", 0, 0, 0], ["Ge", "4h", 0, 0.2642, 0.5], ["O", "4i", 0.0972, 0, 0.4031], ["O", "4i", 0.3948, 0, 0.5387], ["O", "8j", 0.0983, 0.2205, 0.8899]], "relaxed_in": "r²SCAN", "starting_structure": "a calculated one from the Open Quantum Materials Database"}, "ground_state": {"method": "r²SCAN", "program": "our DFT code", "energy_above_hull_meV_per_atom": 18, "magnetic_order": "none"}, "notes_on_the_results": {"notes": ["VASP then ran DD-RSH-CAM on three of the defect's structures and on the perfect cell, with the atoms held. Those are the states that were stable in r²SCAN or might become so, and the hybrid hasn't tested any other charge. The valence-band top is the perfect cell's highest level, moved by r²SCAN's step from its k-point to the true top, and the gap of 6.9 eV is DD-RSH-CAM's by our DFT code. DD-RSH-CAM's share of exact exchange falls from 100% at short range to 29% at long range, which is the inverse of the crystal's electronic permittivity, and is half way between at 0.3 Å.", "As the Fermi level rises through the gap, the defect's charge goes from 0 to −1, then −2. (0/−1) isn't settled: at a charge of 0, a further hole may well be held like the one before it, but this method can't show by how much. (−1/−2) lies 2.85 eV above the valence-band top and 4.01 eV below the conduction-band bottom. It isn't known whether the defect can turn positive.", "Counting from the valence-band top, the study from r²SCAN's energies, in HSE06's gap of 5.1 eV, has (0/−1) not settled; (−1/−2) at 2.00 eV. That puts (−1/−2) 3.06 eV below HSE06's conduction-band bottom. That study's energy at a charge of −1 isn't plain r²SCAN's, whose self-interaction tends to spread a carrier. The trapped hole's energy is taken from its orbital, as calculated in the same structure without that carrier.", "At a charge of −2, it has 6 O at 2.22 to 2.36 Å, where Ge had 6 O at 1.87 to 2.04 Å. At a charge of −1, with one unpaired electron and 91% of the atoms' spin on two O, it has 6 O at 2.17 to 2.34 Å, where Ge had 6 O at 1.87 to 2.04 Å.", "At a charge of −1, DD-RSH-CAM leaves a force of 0.9 eV/Å, net of any in the perfect cell, on an atom, so that state might gain up to some tenths of an eV by relaxing. With self-interaction taken out, the study in r²SCAN traps a hole 2.00 eV from the valence-band top, at a charge of −1. Methods can differ by half an eV or more on such a carrier, even on one structure."], "on_the_method": {"known_error": "This sort of defect wasn't checked systematically, but donors' levels deeper than 0.1 eV were 0.4 eV from measured ones on average, and anion vacancies' 0.2 eV."}}, "run_times": {"this_property": ["Our DFT code, r²SCAN DFPT permittivity and Born charges with their ground state (13 atoms, 60 k-points, further k-points of its own for the field's response): 11 s on 16 vCPUs (AMD EPYC).", "Our DFT code, RPA@r²SCAN dielectric matrix at one q-point with its ground state (13 atoms, 4 k-points, 631 empty bands, 150 eV screening cutoff): 8 s on 16 vCPUs (AMD EPYC).", "Our DFT code, DD-RSH-CAM single point (13 atoms, 32 k-points): 1.7 min on 16 vCPUs (AMD EPYC 7R43).", "Our DFT code, DD-RSH-CAM's screened stand-in single point with band energies (13 atoms, 32 k-points, bands at 4 k-points): 63 s on 16 vCPUs (AMD EPYC).", "Our DFT code, r²SCAN single point (13 atoms, 60 k-points): 5 s on 4 vCPUs (Intel Xeon).", "Our DFT code, HSE06 single point with band energies (13 atoms, 32 k-points, bands at 4 k-points): 42 s on 16 vCPUs (AMD EPYC).", "Our DFT code, r²SCAN single point with band energies (13 atoms, 135 k-points, bands at 4 k-points): 11 s on 4 vCPUs (AMD EPYC).", "Our DFT code, r²SCAN DFPT Γ-point phonons, permittivity and Born charges with their ground state (13 atoms, 60 k-points, further k-points of its own for the field's response): 46 s on 4 vCPUs (Intel Xeon 6975P-C).", "pydefect, finite-size charge corrections, 19 runs: 2 to 5 s each on 4 vCPUs (AMD EPYC), summing to 56 s.", "Its runs, timed or not, include those on the perfect crystal, and the semilocal search for the defect's structures."]}}